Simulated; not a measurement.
{"formula": "MnNbMoO6", "space_group": "P4_2nm", "property": "infrared spectrum", "method": {"name": "r²SCAN+U (U = 1.7 eV on Mn and 2.7 eV on Mo), from the harmonic vibrations at Γ and the Born charges, with those charges from Berry phases, and with the electronic permittivity in HSE06", "program": "dft", "known_error": "In our tests of r²SCAN on 200 measured infrared and Raman lines of 41 crystals, half of the frequencies were within 1.6% and nine in ten within 7%, soft ones worst, but no intensity was compared with a measurement; none of those tests was on a magnet."}, "notes": ["In our tests HSE06's electronic permittivity was 5% below the measured one in MnO, and 7 to 25% below PBEsol+U's in four oxides.", "By symmetry, the optical modes are 3B1 + 9B2, seen in Raman spectra alone; 8A1 + 14E, seen in both Raman and infrared spectra; and 3A2, seen in neither.", "Only a few kinds of bond are examined in naming a mode's motion, so it may also stretch others.", "The lines are at their harmonic, transverse frequencies. Stability away from Γ wasn't calculated. Intensities are areas, averaged over directions and for a mole of the formula as it's written. A relative one has the largest as 100, and is null where symmetry forbids the line. Brackets give the direction of the field that is absorbed. Only the main shares of the kinetic energy are given.", "The remaining notes are on the crystal's structure and ground state.", "The gap in r²SCAN+U may be too narrow, but a U on Mo or W can also open a gap in a crystal that is really a metal.", "r²SCAN+U can choose the wrong magnetic order, or give one to a crystal that really has none."], "caution": "Some of these results are doubtful; see the notes after them.", "values": {"infrared_active_lines": 22, "strongest_line_cm-1": 477, "its_intensity_km_per_mol": 4525, "total_intensity_km_per_mol": 17972, "highest_polar_longitudinal_frequency_cm-1": 825, "lines": [{"frequency_cm-1": 43, "symmetry": "E (⊥ c)", "relative_intensity": 18, "raman_active": true, "kinetic_energy": "Nb 65%, Mo 25%"}, {"frequency_cm-1": 124, "symmetry": "B2", "relative_intensity": null, "raman_active": true, "kinetic_energy": "Mn 34%, Nb 29%, Mo 28%"}, {"frequency_cm-1": 126, "symmetry": "E (⊥ c)", "relative_intensity": 5, "raman_active": true, "kinetic_energy": "Mn 80%"}, {"frequency_cm-1": 133, "symmetry": "B1", "relative_intensity": null, "raman_active": true, "kinetic_energy": "O 100%"}, {"frequency_cm-1": 145, "symmetry": "E (⊥ c)", "relative_intensity": 46, "raman_active": true, "kinetic_energy": "O 63%, Mo 20%"}, {"frequency_cm-1": 199, "symmetry": "E (⊥ c)", "relative_intensity": 35, "raman_active": true, "kinetic_energy": "O 71%, Mo 17%"}, {"frequency_cm-1": 205, "symmetry": "A2", "relative_intensity": null, "raman_active": false, "kinetic_energy": "O 100%"}, {"frequency_cm-1": 225, "symmetry": "A1 (∥ c)", "relative_intensity": 5, "raman_active": true, "kinetic_energy": "Mn 83%"}, {"frequency_cm-1": 226, "symmetry": "A2", "relative_intensity": null, "raman_active": false, "kinetic_energy": "O 100%"}, {"frequency_cm-1": 226, "symmetry": "B2", "relative_intensity": null, "raman_active": true, "kinetic_energy": "Nb 50%, O 25%, Mn 19%"}, {"frequency_cm-1": 238, "symmetry": "B2", "relative_intensity": null, "raman_active": true, "kinetic_energy": "Mn 43%, Mo 40%, O 17%"}, {"frequency_cm-1": 243, "symmetry": "E (⊥ c)", "relative_intensity": 25, "raman_active": true, "kinetic_energy": "Mn 56%, Nb 18%"}, {"frequency_cm-1": 249, "symmetry": "A1 (∥ c)", "relative_intensity": 45, "raman_active": true, "kinetic_energy": "Nb 57%, O 40%", "motion": "stretches Nb–O"}, {"frequency_cm-1": 283, "symmetry": "E (⊥ c)", "relative_intensity": 0, "raman_active": true, "kinetic_energy": "O 95%"}, {"frequency_cm-1": 297, "symmetry": "E (⊥ c)", "relative_intensity": 0, "raman_active": true, "kinetic_energy": "O 41%, Nb 30%, Mo 28%"}, {"frequency_cm-1": 297, "symmetry": "A1 (∥ c)", "relative_intensity": 35, "raman_active": true, "kinetic_energy": "Mo 55%, O 41%"}, {"frequency_cm-1": 309, "symmetry": "B1", "relative_intensity": null, "raman_active": true, "kinetic_energy": "O 100%"}, {"frequency_cm-1": 312, "symmetry": "E (⊥ c)", "relative_intensity": 17, "raman_active": true, "kinetic_energy": "O 33%, Mn 24%, Mo 24%"}, {"frequency_cm-1": 367, "symmetry": "E (⊥ c)", "relative_intensity": 2, "raman_active": true, "kinetic_energy": "O 90%"}, {"frequency_cm-1": 400, "symmetry": "B1", "relative_intensity": null, "raman_active": true, "kinetic_energy": "O 100%"}, {"frequency_cm-1": 401, "symmetry": "B2", "relative_intensity": null, "raman_active": true, "kinetic_energy": "O 96%"}, {"frequency_cm-1": 403, "symmetry": "A1 (∥ c)", "relative_intensity": 4, "raman_active": true, "kinetic_energy": "O 90%"}, {"frequency_cm-1": 405, "symmetry": "E (⊥ c)", "relative_intensity": 0, "raman_active": true, "kinetic_energy": "O 80%"}, {"frequency_cm-1": 419, "symmetry": "A2", "relative_intensity": null, "raman_active": false, "kinetic_energy": "O 100%"}, {"frequency_cm-1": 431, "symmetry": "E (⊥ c)", "relative_intensity": 0, "raman_active": true, "kinetic_energy": "O 96%", "motion": "stretches Mo–O"}, {"frequency_cm-1": 448, "symmetry": "B2", "relative_intensity": null, "raman_active": true, "kinetic_energy": "O 83%"}, {"frequency_cm-1": 477, "symmetry": "E (⊥ c)", "relative_intensity": 100, "raman_active": true, "kinetic_energy": "O 93%", "motion": "stretches Mo–O"}, {"frequency_cm-1": 501, "symmetry": "A1 (∥ c)", "relative_intensity": 14, "raman_active": true, "kinetic_energy": "O 100%", "motion": "stretches Mo–O"}, {"frequency_cm-1": 547, "symmetry": "E (⊥ c)", "relative_intensity": 33, "raman_active": true, "kinetic_energy": "O 97%", "motion": "stretches Nb–O and Mo–O"}, {"frequency_cm-1": 581, "symmetry": "B2", "relative_intensity": null, "raman_active": true, "kinetic_energy": "O 97%", "motion": "stretches Mo–O and Nb–O"}, {"frequency_cm-1": 598, "symmetry": "E (⊥ c)", "relative_intensity": 4, "raman_active": true, "kinetic_energy": "O 90%", "motion": "stretches Nb–O"}, {"frequency_cm-1": 603, "symmetry": "A1 (∥ c)", "relative_intensity": 0, "raman_active": true, "kinetic_energy": "O 98%", "motion": "stretches Mo–O and Nb–O"}, {"frequency_cm-1": 613, "symmetry": "B2", "relative_intensity": null, "raman_active": true, "kinetic_energy": "O 90%", "motion": "stretches Mo–O"}, {"frequency_cm-1": 644, "symmetry": "A1 (∥ c)", "relative_intensity": 6, "raman_active": true, "kinetic_energy": "O 95%", "motion": "stretches Nb–O"}, {"frequency_cm-1": 700, "symmetry": "B2", "relative_intensity": null, "raman_active": true, "kinetic_energy": "O 86%", "motion": "stretches Nb–O"}, {"frequency_cm-1": 808, "symmetry": "A1 (∥ c)", "relative_intensity": 2, "raman_active": true, "kinetic_energy": "O 100%", "motion": "stretches Nb–O and Mo–O"}, {"frequency_cm-1": 826, "symmetry": "B2", "relative_intensity": null, "raman_active": true, "kinetic_energy": "O 98%", "motion": "stretches Mo–O and Nb–O"}]}, "structure": {"cell": {"a": 4.697, "c": 9.436}, "sites": [["Mn", "2a", 0, 0, 0], ["Nb", "2a", 0, 0, 0.3413], ["Mo", "2a", 0, 0, 0.6666], ["O", "4c", 0.1898, 0.1898, 0.499], ["O", "4c", 0.2081, 0.2081, 0.8225], ["O", "4c", 0.215, 0.215, 0.1787]], "relaxed_in": "r²SCAN+U (U = 1.7 eV on Mn and 2.7 eV on Mo)", "starting_structure": "a calculated one from the Alexandria database"}, "ground_state": {"method": "r²SCAN+U", "program": "dft", "energy_above_hull_meV_per_atom": 52, "magnetic_order": "antiferromagnetic"}, "notes_on_the_results": {"notes": ["Those differ slightly, which adds to the error of any difference between the runs, and can by itself fail a check.", "The Born charges, as means over directions and each element's atoms, are 2.69 for Mn, 7.88 for Nb, 7.45 for Mo and −3.00 for O. A line's dipole needn't follow from the mean Born charges, since their principal values run from 5.84 to 9.39 for Mo and from −6.43 to −1.28 for O."]}, "run_times": {"this_property": ["r²SCAN+U finite-difference Γ-point phonons with their ground state (36 atoms, 75 k-points, spin-polarised): 22 min on 16 vCPUs (Intel Xeon).", "r²SCAN+U single point with Berry-phase polarisation, 22 runs (36 atoms, 6×6×6 k-mesh, spin-polarised): 73 s to 7.8 min each on 16 vCPUs, summing to 83 min.", "HSE06 single point (36 atoms, 32 k-points, spin-polarised): 11 min on 16 vCPUs (Intel Xeon).", "HSE06 DFPT permittivity and Born charges with their ground state (36 atoms, 32 k-points, further k-points of its own for the field's response, spin-polarised): 21 min on 32 vCPUs (Intel Xeon).", "r²SCAN+U finite-difference Γ-point phonons with their ground state (36 atoms, 243 k-points, spin-polarised): 94 min on 16 vCPUs (AMD EPYC).", "Together these used 67 vCPU-hours."]}}